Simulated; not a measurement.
{"formula": "Sc12Ni5Bi", "space_group": "Immm", "property": "orbital make-up of the electronic states", "method": {"name": "r²SCAN, with Löwdin's projections of the states", "program": "our DFT code", "known_error": "In our tests on 61 crystals, our DFT code and VASP agreed within 0.05 eV on a centre and 1 point on a share nine times in ten, but another choice of orbitals often changes a share by 10 to 60% of itself, and typically moves a centre by 0.1 eV, or by 0.3 for an early metal's d and 0.7 for a metal's p."}, "notes": ["Our DFT code projects the states on free atoms' orbitals, made orthogonal by Löwdin's method, and our own script averages over energy, so counts and shares are approximate.", "A shell's centre is the mean energy of the middle 80% of its filled states, over all its element's atoms, and its marks are the means around their 10% and 90% points. Its count includes its share of the bonds, so a formally empty shell has one too.", "Energies are from the Fermi level, and states are counted down to −12 eV, or −17 for Sc 3d, Bi 6s and Bi 6p. A shell may have gaps between its marks, so its centre is a mean and needn't be a level. Weight in a distant band can pull a mark far out, and the centre too.", "Densities of states are of both spins, and are converged to about 5%, except beside narrow peaks and in dips. Those at the Fermi level are averaged over about 0.1 eV, so beside a steep edge they take in its tail.", "The rest of the states lies in shells that aren't named, such as most elements' outer s, or in no orbital, as between the atoms. Most metals' empty p shells aren't projected on, so their neighbours' counts and shares take in part of that weight.", "The d shell of Sc is wide enough to take in part of the neighbours' states, so its weight in the filled states and at the Fermi level can be too high.", "These states are calculated without spin–orbit coupling, which would split Bi 6p.", "The remaining notes are on the crystal's structure and ground state.", "r²SCAN can give a metal moments that are too large, or that the real one lacks, and can choose the wrong order."], "caution": "The crystal's structure or ground state is in some doubt; see the notes after the results.", "structure": {"cell": {"a": 8.753, "b": 8.858, "c": 9.264}, "sites": [["Sc", "8l", 0, 0.199, 0.2125], ["Sc", "8m", 0.3031, 0, 0.3197], ["Sc", "8n", 0.2876, 0.1792, 0], ["Ni", "2a", 0, 0, 0], ["Ni", "4g", 0, 0.3603, 0], ["Ni", "4j", 0.5, 0, 0.129], ["Bi", "2c", 0.5, 0.5, 0]], "relaxed_in": "r²SCAN", "starting_structure": "a calculated one from the Alexandria database"}, "values": {"filled_shells": {"Sc 3d": {"electrons_per_atom": 1.9, "centre_eV": -1.5, "lower_mark_eV": -3.4, "upper_mark_eV": -0.2}, "Ni 3d": {"electrons_per_atom": 8.9, "centre_eV": -2.31, "lower_mark_eV": -3.0, "upper_mark_eV": -1.4}, "Bi 6s": {"electrons_per_atom": 1.7, "centre_eV": -11.79, "lower_mark_eV": -11.8, "upper_mark_eV": -9.9}, "Bi 6p": {"electrons_per_atom": 4.1, "centre_eV": -3.4, "lower_mark_eV": -4.6, "upper_mark_eV": -1.5}}, "states_at_the_fermi_level_per_eV_per_atom": 0.79, "mean_states_per_eV_per_atom_in_ranges_from_the_fermi_level": {"−1.5 to 0 eV": 0.78, "−0.3 to 0 eV": 0.98, "0 to 0.3 eV": 0.66, "0 to 1.5 eV": 1.19}, "shares_at_the_fermi_level_percent": {"Sc 3d": 68, "Ni 3d": 13, "Bi 6p": 1, "the rest": 18}, "states_at_the_fermi_level_per_eV_per_atom_of_its_element": {"Sc 3d": 0.81, "Ni 3d": 0.36, "Bi 6s": 0.01, "Bi 6p": 0.13}}, "ground_state": {"method": "r²SCAN", "program": "our DFT code", "energy_above_hull_meV_per_atom": 0, "magnetic_order": "ferromagnetic", "kind_of_order_is_decided_in_this_method": false}, "notes_on_the_results": {"notes": ["Within 1.5 eV of the Fermi level the density of states, per eV and atom and averaged over about 0.1 eV, is highest (1.82) at +1.05 eV. Within 1.5 eV of the Fermi level it is lowest (0.46) at −1.45 eV.", "The remaining notes are on the crystal's structure and ground state.", "The magnetic order is undecided, since the lowest states are too close to rank with confidence."]}, "run_times": {"this_property": ["Our DFT code, r²SCAN single point with density of states (18 atoms, 6×6×6 k-mesh, 11×11×11 k-mesh for the density of states, spin-polarised): 3.1 min on 16 vCPUs (AMD EPYC)."]}}